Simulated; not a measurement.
{"formula": "Mg2Cd2TeSe3", "space_group": "C2", "property": "point defect", "of": {"defect": "Se vacancy", "site": ["Se", "4c", 0.25, 0.2359, 0.2595]}, "method": {"name": "DD-RSH-CAM supercell at one k-point, with the atoms held where r²SCAN+rVV10 left them after a search in PBEsol, and corrected for its size", "program": "VASP 6.6.1, with our DFT code for the band gap and the permittivities, and pydefect 0.10.1 for the correction", "known_error": "Seven anion vacancies' levels were 0.2 eV from measured ones on average."}, "notes": ["VASP then ran DD-RSH-CAM on four of the defect's structures and on the perfect cell, with the atoms held. Those are the states that were stable in r²SCAN or might become so, and the hybrid hasn't tested any other charge. The valence-band top is the perfect cell's highest level, moved by r²SCAN's step from its k-point to the true top, and the gap of 3.0 eV is DD-RSH-CAM's by our DFT code. These values leave out spin–orbit coupling, which narrows the ground state's gap by 0.15 eV. DD-RSH-CAM's share of exact exchange falls from 100% at short range to 18% at long range, which is the inverse of the crystal's electronic permittivity, and is half way between at 0.4 Å.", "The remaining notes are on the crystal's structure and ground state.", "The gap in r²SCAN+rVV10 is typically 20 to 30% too narrow, by our tests.", "With spin–orbit coupling a gap in r²SCAN+rVV10 is usually too narrow, so it needn't be nearer the real one than the gap without."], "caution": "Some of these results are doubtful; see the notes after them.", "structure": {"cell": {"a": 13.672, "b": 6.128, "c": 6.129, "beta": 116.44}, "sites": [["Mg", "4c", 0.132, 0, 0.3975], ["Cd", "4c", 0.128, 0.4753, 0.8691], ["Te", "2a", 0, 0.7496, 0], ["Se", "2b", 0, 0.2245, 0.5], ["Se", "4c", 0.25, 0.2359, 0.2595]], "relaxed_in": "r²SCAN+rVV10", "starting_structure": "a calculated one from the Open Quantum Materials Database"}, "values": {"host_band_gap_eV": 3.01, "stable_charges": [2, 0], "further_charges_may_be_stable": true, "transition_levels": [{"charges": "+2/0", "above_valence_band_eV": 1.85, "below_conduction_band_eV": 1.17}]}, "ground_state": {"method": "r²SCAN+rVV10", "program": "our DFT code", "energy_above_hull_meV_per_atom": 49, "magnetic_order": "none"}, "notes_on_the_results": {"notes": ["Charges from +2 to 0 were calculated, in a supercell of 48 atoms whose images lie 11.5 Å apart. There, at one mean-value k-point, away from Γ, VASP relaxed eight defect structures with PBEsol, and then, with r²SCAN+rVV10, the best at each charge that the defect held. A relaxation stops, often at its first step in the second functional, once it is predicted to gain under 4 meV more in the first or 8 meV in the second, and that gain is counted. One that runs out of steps may have up to 50 meV left. The size correction (after Kumagai and Oba) uses a static permittivity of 8.2 to 8.3 by axis. Of two sites it is on the one that is lowest at a charge of +2, by 0.25 eV in PBEsol. Its other charges were started only there, and on another site its levels may differ.", "As the Fermi level rises through the gap, the defect's charge seems to go from +2 to 0. (+2/0) lies 1.85 eV above the valence-band top and 1.17 eV below the conduction-band bottom. It takes more than one electron at once (negative U), and there the charge +1 lies 0.41 eV higher. No negative state was found to be stable in the gap.", "Counting from the valence-band top, the study from r²SCAN+rVV10's energies, in HSE06's gap of 2.4 eV, has (+2/0) at 1.23 eV. That puts (+2/0) 1.15 eV below HSE06's conduction-band bottom.", "At a charge of +2, its 2 nearest Mg (at first 2.57 Å away) move about 0.75 Å outwards, and its 2 nearest Cd (at first 2.67 Å away) move about 0.75 Å outwards. At a charge of 0, its 2 nearest Mg (at first 2.57 Å away) move about 0.15 Å outwards, and its 2 nearest Cd (at first 2.67 Å away) move about 0.75 Å inwards.", "No run was made at a negative charge, since the search stops where PBEsol shows no level of the defect's own for more electrons, so such a state isn't ruled out.", "The study in r²SCAN has these doubts, which the hybrid hasn't tested. A separate search, for the crystal's doping limits, found this defect lower, with a formation energy at the valence-band top of 4.25 eV at a charge of −1, though perhaps on another site. So a stable charge or a level may be missing or wrong here."]}, "run_times": {"this_property": ["Our DFT code, r²SCAN DFPT permittivity and Born charges with their ground state (8 atoms, 72 k-points, 7×7×7 k-mesh for the density and further k-points of its own for the field's response): 96 s on 16 vCPUs (Intel Xeon).", "Our DFT code, RPA@r²SCAN dielectric matrix at one q-point with its ground state (8 atoms, 4 k-points, 959 empty bands, 150 eV screening cutoff): 26 s on 16 vCPUs (AMD EPYC).", "Our DFT code, DD-RSH-CAM single point (8 atoms, 48 k-points): 77 s on 16 vCPUs (Intel Xeon 6975P-C).", "Our DFT code, r²SCAN single point, 2 runs (8 atoms): 8 s (36 k-points) and 30 s (200 k-points) on 4 vCPUs.", "Our DFT code, r²SCAN single point with band energies (8 atoms, 36 k-points, bands at 106 k-points): 9 s on 16 vCPUs (AMD EPYC).", "Our DFT code, r²SCAN single point with band energies, 2 runs (8 atoms): 8 s (75 k-points, bands at 4 k-points) and 13 s (36 k-points, bands at 5 k-points) on 4 vCPUs.", "Our DFT code, HSE06 single point (8 atoms, 48 k-points): 44 s on 16 vCPUs (AMD EPYC).", "Our DFT code, r²SCAN DFPT Γ-point phonons, permittivity and Born charges with their ground state (8 atoms, 72 k-points, 7×7×7 k-mesh for the density and further k-points of its own for the field's response): 2.6 min on 16 vCPUs (AMD EPYC).", "pydefect, finite-size charge corrections, 13 runs: 2 to 3 s each on 4 vCPUs (AMD EPYC), summing to 32 s.", "Its runs, timed or not, include those on the perfect crystal, and the semilocal search for the defect's structures."]}}